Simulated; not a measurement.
{"formula": "SnV2Cl6", "space_group": "C2/m", "property": "Bader charges", "method": {"name": "r²SCAN+U+rVV10 (U = 1 eV on V), with Bader's analysis of the density", "program": "our DFT code", "known_error": "In our tests on over 100 crystals, our DFT code's and VASP's mean charges of an element differed by 0.01 e in the median, and by about 0.3 e at most, in perchlorates, where our DFT code's match a calculation with all the electrons."}, "notes": ["Sites are numbered by element in the order of the structure's list, and are given only where an element's atoms differ by 0.05 e or more.", "A Bader charge is not an oxidation state: in a salt it's usually smaller, and in an alloy it also counts how the atoms share the space.", "Our own script averages the atoms' charges, and gives any maximum of the density on a bond between two like atoms of a non-metal or metalloid to those atoms.", "The values leave out spin–orbit coupling.", "The remaining notes are on the crystal's structure and ground state.", "In our tests on five chlorides and bromides, the gap in r²SCAN with a U was up to 1.5 eV too narrow.", "r²SCAN+U+rVV10 can choose the wrong magnetic order, or give one to a crystal that really has none."], "values": {"mean_charges_e": {"Sn": 1.32, "V": 1.44, "Cl": -0.7}, "charges_of_unlike_sites_e": {"Cl1": -0.7, "Cl2": -0.73, "Cl3": -0.67}, "mean_basin_volumes_Å3": {"Sn": 22.2, "V": 11.5, "Cl": 29.1}}, "structure": {"cell": {"a": 13.605, "b": 3.743, "c": 8.847, "beta": 101.32}, "sites": [["Sn", "2a", 0, 0, 0], ["V", "4i", 0.3249, 0, 0.6538], ["Cl", "4i", 0.0489, 0, 0.3283], ["Cl", "4i", 0.3015, 0, 0.367], ["Cl", "4i", 0.3429, 0, 0.9402]], "relaxed_in": "r²SCAN+U+rVV10 (U = 1 eV on V)", "starting_structure": "a calculated one from the Alexandria database"}, "ground_state": {"method": "r²SCAN+U+rVV10", "program": "our DFT code", "energy_above_hull_meV_per_atom": 61, "magnetic_order": "antiferromagnetic"}, "run_times": {"this_property": ["Our DFT code, r²SCAN+U+rVV10 single point with Bader charges (9 atoms, 200 k-points, spin-polarised): 42 s on 16 vCPUs (Intel Xeon)."]}}